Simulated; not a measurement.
{"formula": "YGeS3", "space_group": "P2_1/c", "property": "relaxed structure and formation energy", "method": {"name": "r²SCAN", "program": "dft", "known_error": "On compounds other than oxides and halides in our tests, it missed measured formation enthalpies by 0.06 eV per atom and volumes by 1.6% on average. Its competing phases and elements may have used any of our builds. Put on one zero, their energies agreed within 0.13 meV per atom in nine of ten, but about one magnetic run in fifty ended in another state."}, "notes": ["A learned potential took the relaxation's first steps, and DFT finished it. No distortion of lower symmetry was looked for, except any that an order of spins or orbitals brings, so the crystal may be unstable against one.", "The hull is built from a list of measured and predicted phases of these elements, in the same method. Most of those were relaxed by a learned potential and then loosely by DFT, which in a few left the potential's cell as it was.", "In our tests the cohesive energies of 22 transition metals missed by 0.4 eV per atom on average, and a compound carries its elements' errors in proportion.", "A label such as S1 counts that element's sites, in the structure's order.", "The formation energy is relative to hcp Y (ferromagnetic in r²SCAN, unlike the real metal; the moments lower that metal by about 40 meV per Y atom), diamond Ge and orthorhombic S₈.", "Our list of phases has no other structure of this formula, so none was compared.", "The gap in r²SCAN is typically 20 to 30% too narrow, by our tests."], "structure": {"cell": {"a": 6.556, "b": 7.114, "c": 11.423, "beta": 123.08}, "sites": [["Y", "4e", 0.2056, 0.1228, 0.2579], ["Ge", "4e", 0.1508, 0.6104, 0.0683], ["S", "4e", 0.0752, 0.1682, 0.9188], ["S", "4e", 0.277, 0.6977, 0.9326], ["S", "4e", 0.4275, 0.03, 0.7632]], "relaxed_in": "r²SCAN", "before_relaxation": {"source": "a calculated one from the Alexandria database", "space_group": "P2_1/c", "cell": {"a": 6.581, "b": 7.123, "c": 11.509, "beta": 122.65}, "sites": [["Y", "4e", 0.2012, 0.123, 0.2559], ["Ge", "4e", 0.1522, 0.6107, 0.068], ["S", "4e", 0.0764, 0.1672, 0.9185], ["S", "4e", 0.273, 0.6982, 0.9288], ["S", "4e", 0.4287, 0.0304, 0.7626]]}}, "values": {"formation_energy_eV_per_atom": -1.32, "energy_above_hull_meV_per_atom": 65, "cohesive_energy_eV_per_atom": 4.69, "band_gap_eV": 2.22, "gap_is_direct": false, "least_direct_gap_eV": 2.35, "density_g_per_cm3": 3.83, "volume_Å3_per_atom": 22.32, "magnetic_order": "none", "dimensions_of_bonding": 3, "is_polar": false, "nearest_neighbours_Å": {"Ge–S": 2.2, "Y–S": 2.77}, "neighbours": {"Y": "8 S (6 at 2.77 to 2.98 and 2 at 3.35 to 3.50 Å) [1 more S at 4.17 Å]", "Ge": "3 S (1 at 2.20, 1 at 2.21 and 1 at 2.22 Å) and 1 Ge at 2.33 Å [GeS₃, with angles of 112, 115 and 118°]", "S1": "1 Ge at 2.22 Å and 3 Y (1 at 2.77, 1 at 2.83 and 1 at 3.50 Å)", "S2": "1 Ge at 2.21 Å and 3 Y (1 at 2.89, 1 at 2.98 and 1 at 3.35 Å)", "S3": "1 Ge at 2.20 Å and 2 Y at 2.77 and 2.85 Å"}, "shortest_distances_of_other_pairs_Å": {"Y–Ge": 3.55}, "lowest_mixture_of_other_formulas": [{"formula": "Y2S3", "space_group": "Ia-3", "share_of_atoms": 0.5, "formation_energy_eV_per_atom": -2.408, "structure_is_by_analogy": true}, {"formula": "GeS2", "space_group": "P2_1/c", "share_of_atoms": 0.45, "formation_energy_eV_per_atom": -0.402, "structure_is_from": "the Materials Project"}, {"formula": "Ge", "share_of_atoms": 0.05}], "energy_above_that_mixture_meV_per_atom": 65}, "notes_on_the_results": {"notes": ["Through its 8 S, Y shares edges with 4 Y and 2 Ge, and corners with 6 Y and 4 Ge. Through its 3 S, Ge shares edges with 2 Y, and corners with 4 Y.", "The Y₂S₃ in the mixture lies 9 meV per atom below a measured form, which is in space group P2_1/m (COD 4030479).", "No moments survive from a start with parallel spins.", "The band gap is indirect, from Γ to the zone-boundary point k = (0.5, 0, 0). The least direct gap lies at Γ. Here k is in the reciprocal axes of the conventional cell."]}, "run_times": {"relaxation_and_ground_state": ["The learned potential PET-MAD, first guess at the structure, which DFT may not use (20 atoms): 11 s on 4 vCPUs (AMD EPYC).", "r²SCAN single point (20 atoms, 24 k-points, spin-polarised): 21 s on 4 vCPUs (AMD EPYC).", "r²SCAN single point (20 atoms, 96 k-points): 9 s on 16 vCPUs (AMD EPYC).", "r²SCAN relaxation (20 atoms, 24 k-points, 8 steps): 12 s on 16 vCPUs (AMD EPYC).", "r²SCAN single point with band energies, 2 runs (20 atoms, 24 k-points): 9 s (bands at 19 k-points) and 17 s (bands at 74 k-points) on 16 vCPUs (AMD EPYC).", "Together these used 15 vCPU-minutes."]}}